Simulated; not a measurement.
{"material": "amorphous SiO₂/largely crystalline HfO₂ with an oxide layer of Li", "family": "dipole layers between amorphous silica and largely crystalline hafnia", "design": {"dopant": "Li", "codopant": null, "share": 50}, "added_cations_1e14_per_cm2": {"Li": 7.26}, "method": "Learned potentials made this structure. NEP89 quenched the two films, and PET-MAD relaxed them, and then, with every mass set to 25 u, melted the middle of the stack at 5000 K, held it at 3200 K for 4.5 ps, cooled it to 1400 K in 9 ps and then to 100 K, and relaxed it. r²SCAN at 500 eV (PAW, Γ point, dipole correction) then relaxed it for up to 12 steps, towards 0.12 eV/Å. Atoms tagged 0 stayed where the potentials put them, and those tagged 2 moved as one body. The undoped stacks' and crystalline oxides' values were calculated beforehand in the DFT code, with the same PAW files. A threshold shift is the vacuum step of a blank, which is the same stack with a layer of HfO₂, less this stack's.", "check_against_measurements": "This method missed its check: for six elements, differences between mean shifts were 0.32 V off, where 0.25 was allowed and predicting no change gives 0.44. That supports a large change's direction, and not its size. The other quantities are unchecked. No measured shift was compared for Li.", "limits": "There is no silicon channel, gate metal or fixed charge, and the layer was put at the interface by hand. The potentials have no explicit long-range electrostatics. PET-MAD's energies favour large dipoles more than r²SCAN's do, so it probably exaggerates differences between layers. The slab's free faces can set its gap. The melt's height is fixed by an assumed volume for each oxide, which the added thickness mostly repeats.", "note": "This is one small glass. Its step scatters from glass to glass by 0.6 to 1.2 V, depending on the layer, so only the mean of many is a prediction. A state's shares are as the DFT code divides it among the atoms, and another division would give other shares.", "zero_of_the_shifts": "The blank only adds HfO₂ to HfO₂, which should shift nothing, yet its vacuum step lies 0.26 ± 0.05 V from that of the stack with no layer, for an unknown cause. So the zero of these shifts is unsure by about that much, and those from the blank were mostly more negative than the measured ones.", "threshold_shift_of_all_cells_V": {"mean": -0.852, "standard_error": 0.079, "cells": 126, "mean_from_the_stack_with_no_layer": -0.586}, "r2SCAN": {"vacuum_step_hafnia_less_silica_eV": -0.918, "slab_gap_eV": 4.192, "highest_filled_state_shares": {"O": 0.94, "Si": 0.0, "Hf": 0.05, "Li": 0.0}, "lowest_empty_state_shares": {"O": 0.4, "Si": 0.0, "Hf": 0.6, "Li": 0.0}, "threshold_shift_V": -1.009, "largest_force_left_eV_per_angstrom": 0.201, "dopants": {"Li": {"effective_coordination_number": 2.91, "oxygen_bond_angstrom": 1.949, "share_of_its_oxygens_on_Si": 0.83, "share_of_its_oxygens_on_Hf": 0.44}}, "Si_O_Si_bridges": 41, "oxygens_on_one_Si": 14, "O_O_bonds": 0}, "structure_from_the_learned_potentials": {"cell_angstrom": [10.5, 10.5, 28.0], "elements": "O O O O Si O O Si Si Si O O Si O O O O Si Si O O O O O Si Si O Si O O O O O Si Si Si O Si Si Si Si O O O O O O Si O O O O O O O O O O Si Si Si O O Si O O Si O O O Si O O O O O Hf O O Hf O O O O Hf O O O O O O O Hf O Hf O Hf O O Hf O O Hf Hf Hf Hf O Hf Hf O O Hf O O Hf O O O O O O Hf Hf O Hf O O O O O Hf Hf Hf O O Hf O Hf O O Hf O O O O Li Li Li Li O Li O Li Li O Li", "tags": "101101000001100010010001011001010111111110001101100101011110111010010001211112222122122111112211122211121112211212122121211121121212222212211222111111111111", "positions_angstrom": [[2.404, 6.661, 10.776], [8.428, 9.501, 7.644], [1.115, 2.718, 9.885], [9.429, 4.181, 14.64], [6.46, 1.243, 6.168], [5.906, 7.975, 18.34], [7.334, 5.438, 5.885], [0.918, 10.482, 6.682], [5.293, 10.36, 8.413], [8.407, 6.592, 6.343], [3.147, 2.494, 6.251], [7.93, 6.31, 16.638], [8.951, 9.716, 10.75], [2.041, 4.934, 6.221], [6.105, 4.55, 8.135], [6.341, 0.931, 7.76], [5.467, 0.16, 9.98], [0.314, 2.493, 8.495], [7.405, 8.448, 8.34], [2.471, 9.123, 10.074], [0.814, 1.424, 7.405], [8.409, 8.034, 5.513], [5.873, 8.886, 7.951], [4.911, 5.266, 10.284], [0.693, 5.272, 7.089], [5.56, 9.598, 15.13], [7.082, 6.218, 11.544], [3.574, 0.929, 6.296], [9.287, 2.164, 8.888], [4.662, 2.69, 9.906], [3.861, 0.274, 7.772], [6.777, 9.494, 14.056], [2.281, 0.068, 5.784], [0.957, 9.141, 9.478], [3.172, 8.083, 11.184], [0.152, 4.195, 15.623], [5.448, 1.204, 12.171], [1.06, 6.372, 9.919], [8.547, 2.133, 10.346], [5.017, 4.567, 13.734], [2.233, 3.148, 13.587], [7.872, 6.982, 7.835], [10.147, 10.115, 5.734], [5.003, 0.852, 5.498], [4.546, 0.372, 14.958], [10.39, 10.173, 10.123], [0.218, 3.897, 7.754], [5.661, 1.698, 10.701], [1.435, 3.706, 12.291], [9.927, 5.966, 6.318], [1.153, 6.205, 8.317], [0.201, 7.759, 9.975], [7.592, 0.254, 5.508], [3.102, 8.664, 12.659], [3.555, 4.084, 8.262], [7.018, 2.604, 10.352], [5.433, 2.769, 17.231], [6.427, 3.842, 13.641], [0.452, 3.641, 11.068], [6.264, 4.364, 6.503], [5.514, 6.301, 11.366], [8.295, 0.654, 10.979], [0.195, 5.177, 10.561], [4.898, 4.13, 9.175], [9.438, 3.073, 11.352], [6.743, 2.852, 6.053], [3.355, 4.049, 6.636], [1.655, 4.041, 14.866], [0.94, 9.397, 7.886], [4.732, 4.597, 5.948], [8.635, 9.6, 6.035], [7.904, 8.702, 9.911], [4.512, 9.504, 20.687], [8.439, 7.753, 18.817], [2.089, 1.592, 13.825], [8.714, 9.452, 16.78], [7.102, 2.42, 18.351], [7.28, 0.758, 22.446], [1.983, 9.502, 20.48], [0.74, 2.504, 22.069], [7.28, 7.76, 22.458], [0.26, 2.763, 16.579], [7.28, 4.253, 22.452], [4.837, 4.258, 22.495], [4.302, 7.503, 17.208], [4.837, 7.752, 22.497], [4.516, 2.506, 20.682], [7.881, 4.26, 18.802], [3.099, 0.792, 18.863], [0.219, 5.574, 16.594], [0.713, 0.589, 17.872], [0.587, 4.202, 18.795], [5.985, 2.505, 22.075], [9.759, 9.504, 20.689], [4.451, 0.839, 17.238], [8.001, 2.22, 16.585], [1.887, 9.47, 18.409], [4.838, 0.757, 22.497], [7.232, 6.013, 20.497], [5.984, 9.504, 22.078], [9.71, 7.866, 14.834], [0.661, 7.834, 17.986], [9.495, 0.962, 16.729], [0.735, 6.005, 22.071], [1.611, 2.566, 18.376], [9.531, 7.395, 16.728], [9.733, 0.461, 14.818], [3.397, 7.754, 20.966], [5.98, 6.005, 22.078], [8.483, 0.8, 18.753], [9.067, 8.96, 12.164], [8.644, 7.756, 20.98], [3.828, 3.481, 13.367], [7.23, 9.506, 20.493], [7.087, 6.118, 18.383], [4.514, 6.006, 20.678], [10.093, 4.258, 22.5], [4.843, 8.134, 15.302], [2.034, 7.758, 22.444], [5.886, 0.701, 18.69], [9.76, 6.008, 20.685], [1.542, 5.894, 18.366], [7.229, 9.539, 18.317], [2.968, 2.378, 16.8], [3.4, 4.256, 20.963], [3.08, 7.699, 18.887], [2.875, 6.048, 16.867], [1.987, 2.507, 20.48], [5.267, 5.627, 17.752], [2.034, 4.251, 22.438], [4.045, 4.244, 16.895], [3.402, 0.755, 20.964], [8.648, 4.257, 20.978], [10.094, 0.756, 22.498], [9.763, 2.508, 20.686], [0.739, 9.502, 22.07], [6.107, 10.01, 16.615], [8.651, 0.756, 20.975], [2.034, 0.752, 22.434], [3.085, 4.193, 18.767], [8.8, 9.398, 14.133], [1.984, 6.011, 20.485], [10.091, 7.753, 22.502], [7.236, 2.51, 20.491], [4.789, 5.922, 12.805], [7.833, 4.601, 12.663], [1.641, 1.745, 15.564], [5.567, 9.823, 11.874], [7.763, 3.585, 15.113], [4.806, 7.772, 10.955], [2.954, 10.465, 13.55], [3.34, 9.475, 17.06], [5.07, 1.892, 13.75], [8.515, 7.198, 11.177], [4.665, 5.06, 15.211], [3.924, 7.355, 13.846]]}, "structure_after_r2SCAN": {"cell_angstrom": [10.5, 10.5, 28.0], "elements": "O O O O Si O O Si Si Si O O Si O O O O Si Si O O O O O Si Si O Si O O O O O Si Si Si O Si Si Si Si O O O O O O Si O O O O O O O O O O Si Si Si O O Si O O Si O O O Si O O O O O Hf O O Hf O O O O Hf O O O O O O O Hf O Hf O Hf O O Hf O O Hf Hf Hf Hf O Hf Hf O O Hf O O Hf O O O O O O Hf Hf O Hf O O O O O Hf Hf Hf O O Hf O Hf O O Hf O O O O Li Li Li Li O Li O Li Li O Li", "tags": "101101000001100010010001011001010111111110001101100101011110111010010001211112222122122111112211122211121112211212122121211121121212222212211222111111111111", "positions_angstrom": [[2.273, 6.575, 10.78], [8.428, 9.501, 7.644], [1.138, 2.7, 9.875], [8.748, 3.882, 14.519], [6.46, 1.243, 6.168], [5.122, 7.552, 18.019], [7.334, 5.438, 5.885], [0.918, 10.482, 6.682], [5.293, 10.36, 8.413], [8.407, 6.592, 6.343], [3.147, 2.494, 6.251], [7.15, 5.811, 16.481], [8.861, 9.642, 10.795], [2.041, 4.934, 6.221], [6.105, 4.55, 8.135], [6.341, 0.931, 7.76], [5.449, 0.175, 9.987], [0.314, 2.493, 8.495], [7.405, 8.448, 8.34], [2.388, 9.055, 10.051], [0.814, 1.424, 7.405], [8.409, 8.034, 5.513], [5.873, 8.886, 7.951], [4.945, 5.294, 10.264], [0.693, 5.272, 7.089], [4.939, 9.35, 14.943], [6.748, 6.249, 12.026], [3.574, 0.929, 6.296], [9.287, 2.164, 8.888], [4.659, 2.704, 9.915], [3.861, 0.274, 7.772], [6.218, 9.318, 13.914], [2.281, 0.068, 5.784], [0.871, 9.089, 9.469], [2.959, 8.018, 11.212], [-0.577, 3.832, 15.558], [5.403, 1.296, 12.201], [0.946, 6.318, 9.906], [8.538, 2.078, 10.346], [4.477, 4.558, 13.961], [1.753, 2.968, 13.686], [7.872, 6.982, 7.835], [10.147, 10.115, 5.734], [5.003, 0.852, 5.498], [3.924, 0.116, 14.749], [10.315, 10.086, 10.186], [0.218, 3.897, 7.754], [5.655, 1.709, 10.709], [1.397, 3.75, 12.304], [9.927, 5.966, 6.318], [1.153, 6.205, 8.317], [0.098, 7.706, 9.933], [7.592, 0.254, 5.508], [2.645, 8.557, 12.661], [3.555, 4.084, 8.262], [7.02, 2.593, 10.343], [4.641, 2.386, 17.016], [5.88, 3.845, 13.978], [0.426, 3.589, 11.058], [6.264, 4.364, 6.503], [5.238, 6.223, 11.553], [8.213, 0.593, 10.931], [0.095, 5.094, 10.506], [4.898, 4.13, 9.175], [9.484, 2.912, 11.375], [6.743, 2.852, 6.053], [3.355, 4.049, 6.636], [0.967, 3.777, 14.895], [0.94, 9.397, 7.886], [4.732, 4.597, 5.948], [8.635, 9.6, 6.035], [7.842, 8.632, 9.919], [3.704, 9.067, 20.513], [7.624, 7.333, 18.622], [1.48, 1.42, 13.644], [7.922, 9.055, 16.559], [6.269, 2.0, 18.181], [6.472, 0.32, 22.272], [1.174, 9.065, 20.306], [-0.068, 2.067, 21.895], [6.472, 7.323, 22.284], [-0.515, 2.375, 16.439], [6.472, 3.816, 22.278], [4.029, 3.821, 22.321], [3.564, 7.006, 16.874], [4.029, 7.315, 22.324], [3.708, 2.069, 20.508], [7.075, 3.823, 18.638], [2.328, 0.345, 18.681], [-0.598, 5.189, 16.532], [-0.079, 0.177, 17.83], [-0.162, 3.774, 18.653], [5.177, 2.068, 21.901], [8.951, 9.066, 20.515], [3.655, 0.447, 17.04], [7.265, 1.823, 16.469], [1.173, 9.017, 18.224], [4.03, 0.319, 22.324], [6.423, 5.576, 20.323], [5.176, 9.067, 21.904], [8.974, 7.412, 14.726], [-0.141, 7.441, 17.854], [8.751, 0.555, 16.711], [-0.073, 5.568, 21.897], [0.847, 2.133, 18.202], [8.716, 6.968, 16.633], [9.325, 0.048, 14.861], [2.589, 7.317, 20.792], [5.172, 5.568, 21.904], [7.667, 0.358, 18.6], [8.811, 8.882, 12.215], [7.836, 7.319, 20.806], [3.358, 3.291, 13.981], [6.422, 9.069, 20.319], [6.259, 5.668, 18.215], [3.706, 5.569, 20.504], [9.284, 3.821, 22.326], [4.254, 7.89, 15.103], [1.226, 7.32, 22.27], [5.058, 0.294, 18.545], [8.952, 5.571, 20.511], [0.741, 5.5, 18.233], [6.402, 9.128, 18.14], [2.163, 1.924, 16.594], [2.592, 3.818, 20.789], [2.334, 7.28, 18.683], [2.025, 5.613, 16.735], [1.179, 2.07, 20.306], [4.436, 5.137, 17.698], [1.226, 3.814, 22.264], [3.205, 3.84, 16.681], [2.594, 0.318, 20.79], [7.84, 3.819, 20.804], [9.285, 0.319, 22.324], [8.955, 2.071, 20.512], [-0.069, 9.065, 21.896], [5.416, 9.755, 16.446], [7.842, 0.318, 20.801], [1.225, 0.315, 22.26], [2.326, 3.724, 18.545], [8.247, 9.08, 14.165], [1.176, 5.574, 20.311], [9.283, 7.316, 22.328], [6.428, 2.073, 20.317], [4.244, 5.663, 12.772], [7.461, 4.798, 13.352], [0.625, 1.166, 15.228], [5.508, 9.9, 12.041], [7.146, 3.318, 15.257], [4.593, 7.716, 11.153], [2.46, 10.324, 13.443], [2.585, 9.047, 16.821], [4.806, 1.836, 13.82], [8.133, 7.161, 11.358], [3.96, 5.296, 15.295], [3.267, 7.132, 13.741]]}, "run_times": ["melt and quench of 2 cells with the learned potential PET-MAD, 64 runs (156 atoms): 1,979 to 5,468 s each on 4 vCPUs (AMD EPYC, Intel Xeon).", "r²SCAN relaxation, 126 runs (156 atoms): 79 to 797 s each on 16 vCPUs (AMD EPYC, Intel Xeon).", "HSE06 single point, 4 runs (156 atoms): 360 to 636 s each on 16 vCPUs (AMD EPYC, Intel Xeon)."]}